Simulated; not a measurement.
{"formula": "NaGdPd2F8", "space_group": "I422", "property": "effective masses", "method": {"name": "r²SCAN without spin–orbit coupling or phonons, as the bare bands' conductivity masses, averaged over each edge's carriers at 300 K", "program": "The DFT code and BoltzTraP2 26.3.1", "known_error": "We have no test on magnets or on bands as narrow as its holes', whose masses depend strongly on the functional, and whose real carriers often hop as small polarons."}, "notes": ["A carrier's mass is the harmonic mean over directions.", "The distance to the next band is the least at one k-point, among the states within 0.1 eV of the edge.", "A density-of-states mass is that of one band with both spins which would hold as many carriers.", "Spin–orbit coupling on its heavy atoms can change the masses markedly.", "The moments are held in their order, which a real crystal may have lost at 300 K. Another order, even of nearly the same energy, can halve or double a heavy mass.", "Coordinates of k are in the reciprocal axes of the conventional cell.", "The remaining notes are on the crystal's structure and ground state.", "The gap of a halide in r²SCAN is typically 25 to 35% too narrow, by our tests.", "r²SCAN can choose the wrong magnetic order, or give one to a crystal that really has none."], "caution": "Some of these results are doubtful; see the notes after them.", "structure": {"cell": {"a": 5.535, "c": 10.557}, "sites": [["Na", "2a", 0, 0, 0], ["Gd", "2b", 0, 0, 0.5], ["Pd", "4d", 0, 0.5, 0.25], ["F", "16k", 0.1691, 0.3162, 0.6145]], "relaxed_in": "r²SCAN", "starting_structure": "a calculated one, made by putting other elements into a structure from the Materials Project or the Crystallography Open Database and relaxing it with the learned potential PET-OMat"}, "values": {"electron_mass_mₑ": 1.9, "electron_masses_by_direction_mₑ": {"in the ab plane": 3.1, "along c": 1.1}, "electron_density_of_states_mass_mₑ": 2.3, "effective_density_of_conduction_states_at_300_K_per_cm3": 9e+19, "conduction_bottom_at": "zone-boundary point k = (0.5, 0.5, 0)", "distance_to_the_next_conduction_band_of_its_spin_eV": 0.37, "distance_to_the_conduction_bottom_of_the_other_spin_eV": 0.05, "hole_mass_mₑ": 16, "hole_masses_by_direction_mₑ": {"in the ab plane": 23, "along c": 10}, "hole_density_of_states_mass_mₑ": 16, "effective_density_of_valence_states_at_300_K_per_cm3": 1.7e+21, "valence_top_at": "zone-boundary point k = (0.5, 0.5, 0)", "distance_to_the_next_valence_band_of_its_spin_eV": 0.0, "distance_to_the_valence_top_of_the_other_spin_eV": 0.0}, "ground_state": {"method": "r²SCAN", "program": "dft", "energy_above_hull_meV_per_atom": 27, "magnetic_order": "ferromagnetic", "kind_of_order_is_decided_in_this_method": false}, "notes_on_the_results": {"notes": ["The gap of these bands, 1.41 eV, is well under HSE06's, 3.35, so their edges may be other states than the real ones, or have other shapes.", "The remaining notes are on the crystal's structure and ground state.", "The magnetic order is undecided, since the lowest states are too close to rank with confidence."]}, "run_times": {"this_property": ["r²SCAN single point with band energies, 5 runs (12 atoms, 256 k-points, spin-polarised): from 21 s (bands at 46 k-points) to 65 s (bands at 320 k-points) on 16 vCPUs (Intel Xeon), summing to 3.5 min.", "BoltzTraP2, band interpolation and Boltzmann transport (12 atoms, 8 bands, 246 irreducible k-points): 7 s on 4 vCPUs (Intel Xeon).", "Together these used 57 vCPU-minutes."]}}